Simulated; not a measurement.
{"formula": "Ba2In2O5", "space_group": "P4/mmm", "property": "Seebeck coefficient against doping and temperature", "of": {"carriers": "electrons"}, "method": {"name": "Boltzmann equation at a constant relaxation time, on r²SCAN's bands with spin–orbit coupling", "program": "The DFT code and BoltzTraP2 26.3.1", "known_error": "In our tests on 18 doped crystals with gaps under 1 eV in r²SCAN, it missed 76 measured coefficients by 24 μV/K in the median, and nine in ten by under 100. Our checks add no k-points between the lines that a note describes, so a value can occasionally be off by several times what they show, above all where many bands cross near an edge, as in a supercell."}, "notes": ["Each mass is that of one parabolic band with as many electrons and the same conductivity or Seebeck coefficient. Those are of the electrons alone, and count the undoped crystal's own among them.", "The values without an axis are for grains of all orientations side by side.", "While one sign of carrier conducts, the coefficient depends on how the relaxation time changes with energy, and not on its length. The second set of values has scattering in proportion to the density of states, which in doped crystals missed measurements by more, nearly always falling short, and sometimes had the wrong sign.", "The highest power factor is sought among the dopings of 10¹⁷ to 10²¹ per cm³ that give the coefficient the carriers' own sign, and leave the Fermi level within 0.5 eV of the gap.", "Doping only moves the Fermi level in the static crystal's bands, which is crude at 10²¹ per cm³. Phonon drag and polarons are left out, and whether the crystal can be so doped or so heated isn't calculated.", "The remaining notes are on the crystal's structure and ground state.", "The gap of an oxide of Zn, Cd, In or tetravalent Sn in r²SCAN is often half the real one."], "caution": "Some of these results are doubtful; see the notes after them.", "values": {"net_doping_per_cm3": [1e+18, 1e+19, 1e+20, 1e+21], "seebeck_coefficient_microvolt_per_K": {"300 K": [-305, -130, -35, null], "600 K": [-395, -207, -70, null], "900 K": [-338, -257, -101, null]}, "seebeck_coefficient_with_scattering_by_density_of_states_microvolt_per_K": {"300 K": [-258, -91, -16, null], "600 K": [-343, -158, -34, null], "900 K": [-359, -203, -54, null]}, "seebeck_coefficient_by_axis_microvolt_per_K": {"a": {"300 K": [-305, -130, -36, null], "600 K": [-396, -208, -70, null], "900 K": [-317, -257, -102, null]}, "c": {"300 K": [-304, -129, -34, null], "600 K": [-395, -206, -67, null], "900 K": [-415, -256, -96, null]}}, "conductivity_over_relaxation_time_1e18_per_ohm_m_s": {"300 K": [0.12, 1.2, 9.7, null], "600 K": [0.11, 1.1, 9.5, null], "900 K": [0.17, 1.1, 9.2, null]}, "conductivity_over_relaxation_time_by_axis_1e18_per_ohm_m_s": {"a": {"300 K": [0.14, 1.3, 11, null], "600 K": [0.13, 1.3, 11, null], "900 K": [0.2, 1.2, 11, null]}, "c": {"300 K": [0.085, 0.82, 6.6, null], "600 K": [0.079, 0.77, 6.4, null], "900 K": [0.11, 0.73, 6.2, null]}}, "undoped_seebeck_coefficient_microvolt_per_K": {"600 K": -358, "900 K": -250}, "undoped_seebeck_coefficient_with_scattering_by_density_of_states_microvolt_per_K": {"600 K": -602, "900 K": -400}, "undoped_seebeck_coefficient_by_axis_microvolt_per_K": {"a": {"600 K": -287, "900 K": -200}, "c": {"600 K": -666, "900 K": -462}}, "undoped_conductivity_over_relaxation_time_1e18_per_ohm_m_s": {"600 K": 0.006, "900 K": 0.11}, "undoped_conductivity_over_relaxation_time_by_axis_1e18_per_ohm_m_s": {"a": {"600 K": 0.0073, "900 K": 0.13}, "c": {"600 K": 0.0034, "900 K": 0.063}}, "undoped_carriers_of_each_sign_per_cm3": {"600 K": 4.2e+16, "900 K": 8.5e+17}, "fermi_level_above_the_conduction_band_bottom_eV": {"300 K": [-0.02, 0.06, 0.3, null], "600 K": [-0.11, 0.03, 0.29, null], "900 K": [-0.18, -0.02, 0.27, null]}, "conductivity_mass_in_electron_masses": {"300 K": [0.23, 0.24, 0.29, null], "600 K": [0.25, 0.25, 0.3, null], "900 K": [0.26, 0.27, 0.31, null]}, "seebeck_mass_in_electron_masses": {"300 K": [0.23, 0.23, 0.25, null], "600 K": [0.23, 0.24, 0.26, null], "900 K": [0.24, 0.24, 0.26, null]}, "highest_power_factor_over_relaxation_time_1e10_W_per_m_K2_s": {"300 K": 2.0, "600 K": 5.4, "900 K": 9.8}, "doping_at_that_power_factor_per_cm3": {"300 K": 9e+18, "600 K": 3e+19, "900 K": 6e+19}, "seebeck_coefficient_at_that_power_factor_microvolt_per_K": {"300 K": -134, "600 K": -134, "900 K": -134}, "gap_of_these_bands_eV": 0.72}, "structure": {"cell": {"a": 4.212, "c": 8.351}, "sites": [["Ba", "1a", 0, 0, 0], ["Ba", "1b", 0, 0, 0.5], ["In", "2h", 0.5, 0.5, 0.2465], ["O", "1c", 0.5, 0.5, 0], ["O", "4i", 0, 0.5, 0.2838]], "relaxed_in": "r²SCAN", "starting_structure": "a calculated one from the Open Quantum Materials Database"}, "ground_state": {"method": "r²SCAN", "program": "dft", "energy_above_hull_meV_per_atom": 44, "magnetic_order": "none"}, "notes_on_the_results": {"notes": ["The undoped crystal's own electrons and holes change the coefficient by 10 μV/K or more up to 10¹⁸ per cm³ at 900 K, and the second set's often at heavier doping and lower temperature too. Those values hang on the gap, and on giving electrons and holes the same relaxation time. r²SCAN usually makes a gap too narrow. HSE06 gives these bands a gap of 1.45 eV.", "The bands have a gap of 0.72 eV, against a gap of 0.72 eV without spin–orbit coupling.", "Within 0.3 eV of their bottom, the conduction bands have minima at Γ (one valley).", "The sums count the calculated bands' states within 1.2 eV of the band edges, with BoltzTraP2's limit on the Fermi function's argument (fd._FD_XMAX) set to 60. For the second set, our script finds the mean squared velocity at each energy in bins of 0.005 meV, on up to eight randomly shifted k-meshes.", "BoltzTraP2 interpolated the bands from 322 k-points that symmetry leaves distinct, and misses further points near the edges by about 1 meV. The crystal's lattice planes lie up to 8.4 Å apart, so each k-point near a band edge was put on a line of 12 across the zone, at right angles to those planes. As a check, the sums were repeated with lines of half as many, and with a Fourier series that is smoother from one line to the next, each time with other random shifts. That changes the given tables of Seebeck coefficients and conductivities by 1% or less, with a coefficient's size taken as at least 86 μV/K and at most 500.", "The undoped values hang on the gap, and the coefficient above all on the assumption that electrons and holes have the same relaxation time. At 600 K they hold only for a perfect crystal, since a real one's defects can outnumber so few carriers. At 300 K so few carriers cross the gap that they aren't given.", "A null Seebeck coefficient at one doping is where the Fermi level would lie over 0.5 eV beyond the gap, which wasn't calculated.", "The remaining notes are on the crystal's structure and ground state.", "Another structure of this formula, one from the Materials Project in space group Ima2, lies 43 meV per atom below the crystal."]}, "run_times": {"this_property": ["r²SCAN+SOC single point with band energies, 3 runs (9 atoms, 128 k-points): from 8 s (bands at 54 k-points) to 14 s (bands at 93 k-points) on 16 vCPUs, summing to 31 s.", "r²SCAN+SOC single point with band energies (9 atoms, 128 k-points, bands at 181 k-points): 3.0 min on 4 vCPUs (Intel Xeon).", "BoltzTraP2, band interpolation and Boltzmann transport, 3 runs (9 atoms, 8 bands): from 16 s (218 irreducible k-points) to 22 s (322 irreducible k-points) on 4 vCPUs (Intel Xeon), summing to 54 s.", "BoltzTraP2, band interpolation and search for valleys (9 atoms, 8 bands, 147 irreducible k-points): 2 s on 4 vCPUs (AMD EPYC).", "Together these used 24 vCPU-minutes."]}}